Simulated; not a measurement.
{"formula": "Ba6CeO8", "space_group": "Fm-3m", "property": "effective masses", "method": {"name": "r²SCAN without spin–orbit coupling or phonons, as the bare bands' conductivity masses, averaged over each edge's carriers at 300 K", "program": "The DFT code and BoltzTraP2 26.3.1"}, "notes": ["The distance to the next band is the least at one k-point, among the states within 0.1 eV of the edge.", "A density-of-states mass gives the effective density of states at 300 K, and can lie under the conductivity mass where a band isn't parabolic.", "Values are capped at 50 mₑ. A heavier mass is only rough, and the interpolation's noise can make it far too light.", "The remaining notes are on the crystal's structure and ground state.", "The gap in r²SCAN is typically 20 to 30% too narrow, by our tests."], "caution": "Some of these results are doubtful; see the notes after them.", "values": {"electron_mass_mₑ": "over 50", "electron_density_of_states_mass_mₑ": 21, "effective_density_of_conduction_states_at_300_K_per_cm3": 2.4e+21, "conduction_bottom_at": "X", "distance_to_the_next_conduction_band_eV": 0.32, "hole_mass_mₑ": 1.3, "hole_density_of_states_mass_mₑ": 4.3, "effective_density_of_valence_states_at_300_K_per_cm3": 2.3e+20, "valence_top_at": "Γ", "distance_to_the_next_valence_band_eV": 0.0}, "structure": {"cell": {"a": 10.917}, "sites": [["Ba", "24d", 0, 0.25, 0.25], ["Ce", "4a", 0, 0, 0], ["O", "8c", 0.25, 0.25, 0.25], ["O", "24e", 0.2093, 0, 0]], "relaxed_in": "r²SCAN", "starting_structure": "a calculated one from the Alexandria database"}, "ground_state": {"method": "r²SCAN", "program": "dft", "energy_above_hull_meV_per_atom": 21, "magnetic_order": "none"}, "notes_on_the_results": {"notes": ["Electrons, whose edge lies at X: 59 mₑ in all directions. Their density-of-states mass, with all bands and valleys, is 20.8 mₑ. At the edge's own wavevector, the next band lies 0.35 eV higher. Among the states within 0.1 eV of the edge, that vertical distance falls to about 0.32 eV.", "Three bands meet at the valence top, to within 5 meV.", "The conduction band may be cerium's 4f, which r²SCAN misplaces."], "on_the_method": {"known_error": "We have no test on bands as narrow as its electrons', whose masses depend strongly on the functional, and whose real carriers often hop as small polarons."}}, "run_times": {"this_property": ["r²SCAN single point with band energies (15 atoms, 3×3×3 k-mesh, bands at 16 k-points): 11 s on 4 vCPUs (Intel Xeon).", "r²SCAN single point with band energies, 5 runs (15 atoms, 3×3×3 k-mesh): from 5 s (bands at 60 k-points) to 18 s (bands at 212 k-points) on 16 vCPUs, summing to 66 s.", "BoltzTraP2, band interpolation and Boltzmann transport (15 atoms, 14 bands, 343 irreducible k-points): 19 s on 4 vCPUs (AMD EPYC).", "Together these used 20 vCPU-minutes."]}}